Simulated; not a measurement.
{"fragment": "CCNC", "formula": "C3N", "face": "CoAl(110)", "about": "Part of a network of reactions for the thermal atomic layer deposition of CoAl on itself. The slab was cut from the crystal at rev-vdW-DF2's lattice (a = 2.839 Å), and is 6.2 Å thick, with its lowest 50% of atoms held and Al and Co outermost. It's the face that NiAl and RhAl have lowest in rev-vdW-DF2, and its surface energy is 5% above that of CoAl's own lowest, (210), at the middle of the film's range of chemical potentials. In rev-vdW-DF2's tests of this slab with Cl, CO and an adatom, a finer k-mesh than the energies' moved an energy of adsorption by up to 0.02 eV (0.8%), a wider cell (where the site was the same) by 0.006 eV (0.3%), and more held layers by 0.04 eV (1.9%), where the percentages are of those energies' mean size. The clean slab has no moment in rev-vdW-DF2, but r²SCAN+rVV10 has a magnetic state that is 41 meV an atom lower, which isn't used.", "method": "Plane-wave PAW DFT. rev-vdW-DF2 made the structures and vibrations, from starts that learned potentials proposed, and r²SCAN+rVV10, optB88-vdW and RPBE are single points on those structures. optB88-vdW is close kin to rev-vdW-DF2, so their agreement shows little, and RPBE has no dispersion, so it binds large fragments too weakly. A star marks what is adsorbed. Each fragment is alone in its cell on a clean face, where a film that grows is crowded and rough. Energies are electronic, with no zero-point energy unless they say so. The slab is Al32Co32, with its lowest 32 atoms held, in a cell of 0.91 nm² by 22.5 Å, with a dipole correction. Its k-mesh is 2×2 shifted for structures and 3×3 shifted for energies, which are extrapolated from a Gaussian smearing of 0.2 eV. Each energy had a search for lower electronic states. rev-vdW-DF2's also tested for a magnet, and the other methods have spin only where it found one. Free molecules and solids were relaxed in rev-vdW-DF2 too, in cells and meshes of their own, and each method has one cutoff for them and the slab. Atoms count as bonded within 1.22 times the sum of their covalent radii plus 0.1 Å, and hollows of different stacking aren't told apart. Wavenumbers are with the slab held still, so by the reduced mass the stretch of a bond to one of its atoms is too low, by up to about half where that atom is much the lighter.", "search": "The learned potential PET-MAD relaxed 112 starts, which were made by docking it at random sites. It then tried 64 changes to the lowest. Another learned potential relaxed 144 more starts. DFT relaxed 5 of the proposed structures.", "known_errors": ["Against 9 binding energies of H, O and small molecules on Ru, Rh and Ir, derived from measurements, the mean absolute error was 0.33 eV (29% of the mean size) in rev-vdW-DF2, 0.49 (43%) in r²SCAN+rVV10, 0.33 (29%) in optB88-vdW and 0.29 (25%) in RPBE. In rev-vdW-DF2, all of them were too strong. RPBE's error is mostly that of NH₃ and two alkanes, which it binds too weakly or not at all. In rev-vdW-DF2, 7 differences between them of over 0.2 eV (0.61 on average) were 25% off, and 100% had the right sign. So rev-vdW-DF2 missed our pass mark (0.2 eV and 25%, with differences under 50% off and 85% right in sign). Trends between faces are barely tested. No measured case had a halogen, a precursor or a large ligand, or was on Mo or a compound.", "No measured case had B, Si, P, a bare cluster or a C–C scission, and the error in an energy of formation grows with each atom.", "A random 75 early fragments were searched again, about three times as hard and from another seed. In rev-vdW-DF2 that found a state over 0.1 eV lower (3% of a mean formation energy) in 6 of them, by at most 0.8 eV. The larger ones among them had had about 50 to 65 starts on PET-MAD, where later ones have 112."], "first_starts_that_became_something_else_on_PET-MAD": {"CCCN*": 1}, "formation_energy_eV": {"reaction": "3 CH4(g) + NH3(g) → CCNC* + 7.5 H2(g)", "rev-vdW-DF2": 5.61, "r²SCAN+rVV10": 6.11, "optB88-vdW": 5.66, "RPBE": 6.71, "range": "1.10 eV, 18% of their mean size (0.50 eV without RPBE)", "signs": "agree"}, "in_rev-vdW-DF2": {"bonded": "C to 1 Al and 2 Co (×2); C to 1 Co", "bonds_to_the_slab_Å": {"C1–Co(s)": [1.87, 2.12], "C1–Al(s)": [2.24], "C2–Co(s)": [2.1], "C4–Co(s)": [1.77, 2.17], "C4–Al(s)": [2.4]}, "own_bonds_Å": {"C1–C2": 1.29, "C2–N3": 1.34, "N3–C4": 1.33}, "bader_charge_e": -1.61, "bader_charges_e": {"C1": -0.58, "C2": 0.11, "N3": -1.02, "C4": -0.12}, "work_function_eV": {"clean": 5.0, "with_it": 5.34}, "d_band_centre_of_the_bonded_atoms_when_clean_eV": -0.72, "largest_move_of_a_slab_atom_Å": 0.18, "wavenumbers_cm-1": "85 190 208 293 307 380 423 434 519 1003 1297 1765", "poses_and_their_eV_above_it_on_the_structures_mesh": [["C to 1 Al and 2 Co (×2); C to 1 Co", 0.0], ["C to 1 Al and 2 Co (×2); C to 1 Al", 0.11], ["C to 1 Al and 2 Co; C to 1 Al and 1 Co; C to 2 Al and 1 Co", 0.15], ["C to 2 Al and 1 Co (×2); N to 1 Co; C to 1 Al and 2 Co", 0.68]], "structure_Å": "C1 0.00 0.00 1.28; C2 -0.67 -0.93 1.87; N3 -1.41 -1.91 2.41; C4 -1.71 -2.56 1.29; Al(s) -1.57 1.02 0.04; Co(s) 0.90 0.89 -0.10; Co(s) -0.65 -1.38 -0.19; Al(s) -3.23 -1.28 -0.05; Co(s) -2.25 -3.54 -0.08"}, "run_times": ["a search for a fragment's poses with the learned potential PET-MAD (68 atoms): 382 s on 16 vCPUs (Intel Xeon).", "relaxations with a learned potential, and not DFT (68 atoms): 15 s on one shared H100.", "rev-vdW-DF2 relaxation of a slab, 6 runs (64 to 68 atoms): 17 to 78 s each on 16 vCPUs (AMD EPYC, Intel Xeon).", "rev-vdW-DF2 single point on a slab, with a search for lower electronic states, 3 runs (64 to 68 atoms): 11 to 512 s each on 16 vCPUs (AMD EPYC).", "r²SCAN+rVV10 single point on a slab, with a search for lower electronic states, 2 runs (64 to 68 atoms): 62 to 99 s each on 16 vCPUs (AMD EPYC).", "optB88-vdW single point on a slab, with a search for lower electronic states, 2 runs (64 to 68 atoms): 23 to 42 s each on 16 vCPUs (AMD EPYC).", "RPBE single point on a slab, with a search for lower electronic states, 2 runs (64 to 68 atoms): 15 to 112 s each on 16 vCPUs (AMD EPYC, Intel Xeon).", "rev-vdW-DF2 force constants of an adsorbate by finite differences in the DFT code (68 atoms): 198 s on 16 vCPUs (AMD EPYC)."]}